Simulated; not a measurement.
{"material": "amorphous Si₅₃Y₃₀Al₁₇ oxide", "nominal_atomic_percent": {"Al": 6.15, "O": 63.83, "Si": 19.17, "Y": 10.85}, "how_its_cells_were_made": "The learned potential PET-MAD-S 1.6 cooled 6 melts of about 100 atoms (starting temperature 4000 to 4100 K) at 87 to 91 K/ps, with its pressure corrected to DFT's, to 45% of their starting temperature, and then to 300 K in a few ps. VASP, in r²SCAN+rVV10 without spin, then relaxed each glass's atoms and volume at 0 K. Springs kept the hot anions from pairing. So fast a quench leaves more disorder than a real glass has, and the composition may really crystallise or unmix.", "cell": "Number 2 of 6. One cell's values scatter about the glass's.", "atoms_in_the_cell": {"Al": 6, "O": 65, "Si": 19, "Y": 12}, "structure": {"method": "A learned potential's quench, last relaxed in r²SCAN+rVV10 by our DFT code.", "cubic_cell_side_angstrom": 11.028, "positions_angstrom": {"Al": [[0.05, 7.48, 2.59], [4.28, 9.89, 0.35], [9.43, 9.15, 4.69], [3.36, 1.77, 10.28], [6.81, 4.8, 0.63], [4.75, 8.98, 7.52]], "O": [[3.76, 3.31, 0.15], [0.43, 7.83, 8.05], [1.98, 2.51, 3.62], [10.57, 1.57, 10.54], [8.72, 5.13, 4.25], [2.08, 2.62, 6.45], [10.36, 6.34, 9.81], [10.19, 7.92, 5.75], [6.37, 5.94, 6.95], [4.38, 7.86, 6.29], [5.76, 7.72, 3.03], [10.86, 3.14, 7.96], [10.88, 4.25, 5.48], [7.29, 3.51, 1.64], [6.44, 4.36, 9.94], [3.93, 0.8, 4.87], [7.57, 1.95, 9.31], [10.92, 1.45, 4.64], [3.6, 9.98, 1.97], [9.18, 2.25, 6.32], [8.27, 7.69, 7.87], [1.32, 5.27, 8.29], [2.01, 6.93, 10.01], [8.19, 10.53, 8.29], [0.69, 0.82, 7.72], [2.78, 5.18, 1.8], [9.82, 4.47, 0.55], [6.01, 10.3, 0.35], [3.48, 8.82, 8.7], [5.72, 9.9, 4.62], [1.78, 7.13, 5.94], [4.36, 3.26, 2.79], [8.33, 8.78, 10.25], [7.83, 8.33, 4.65], [5.06, 10.68, 7.04], [5.51, 4.13, 5.08], [10.6, 3.59, 3.03], [6.2, 8.87, 8.64], [7.36, 9.77, 2.55], [5.8, 0.99, 2.34], [7.9, 6.1, 0.04], [4.03, 4.56, 7.07], [8.59, 1.88, 3.63], [3.17, 8.63, 4.14], [1.66, 8.16, 2.22], [10.17, 8.91, 3.12], [8.97, 4.85, 7.24], [9.15, 10.75, 5.3], [3.99, 8.18, 0.18], [0.21, 10.27, 0.48], [2.26, 2.55, 9.09], [8.21, 0.5, 0.97], [5.0, 2.2, 9.25], [4.51, 6.44, 9.36], [1.09, 9.61, 6.12], [0.14, 6.09, 3.59], [10.05, 7.18, 1.19], [3.98, 0.11, 10.21], [1.76, 10.8, 3.44], [5.23, 5.29, 1.25], [6.46, 1.33, 5.35], [6.42, 3.44, 7.47], [0.04, 1.4, 2.0], [3.53, 6.1, 4.39], [2.14, 1.24, 0.56]], "Si": [[5.35, 0.21, 5.47], [0.71, 6.56, 9.01], [0.62, 8.15, 6.48], [7.94, 9.0, 8.72], [1.28, 2.33, 7.82], [10.28, 4.86, 4.05], [6.39, 3.03, 9.02], [0.44, 2.25, 3.33], [9.94, 3.73, 6.72], [6.59, 8.87, 3.73], [5.6, 4.55, 6.63], [3.47, 7.64, 9.76], [9.57, 5.98, 0.16], [3.23, 7.42, 5.27], [2.38, 9.42, 2.95], [3.99, 4.2, 1.49], [0.57, 0.79, 0.52], [9.27, 1.28, 4.96], [6.81, 11.01, 1.59]], "Y": [[6.57, 2.79, 3.66], [3.17, 4.65, 9.08], [6.75, 6.5, 9.07], [3.89, 6.99, 2.27], [9.34, 9.43, 1.04], [8.3, 6.5, 5.96], [1.77, 0.47, 5.61], [9.63, 1.15, 8.58], [6.04, 0.2, 9.18], [3.22, 3.99, 4.94], [9.21, 2.57, 1.28], [3.51, 1.15, 2.65]]}}, "density": {"method": "The volume that VASP's r²SCAN+rVV10 gave after the learned potential's quench.", "known_error": "It was 4% from the measured density (root mean square) in 45 oxide glasses and dense films.", "g_per_cm3": 3.47}, "thermal_conductivity": {"method": "Calculated by the harmonic theory of Allen and Feldman, in r²SCAN+rVV10 without spin, by our plane-wave PAW DFT code. That relaxed the cell's atoms again at its volume, to 0.003 eV/Å, and found its force constants by perturbation theory, at 500 eV and Γ. They were interpolated to 4×4×4 wavevectors, with the long-ranged forces of the Born charges. A mode's diffusivity sums its couplings to the others by the heat flux, and we gave that sum's delta function a Gaussian's standard deviation of 1.3 meV, which is four spacings of the lower half of the modes. The modes have Bose–Einstein statistics, and the structure is frozen at every temperature. Anharmonicity, the long free paths of sound waves, any electrons' heat and a film's interfaces are left out.", "known_error": "It usually reads low, and it failed its check on films. For about 55 bulk oxide glasses at room temperature, it gave a median 0.8 of the measured value, and 0.65 to 1.1 for eight in ten. About a quarter of those were measured as diffusivities, which we multiplied by our own heat capacities. For 19 oxide and nitride films the median was 0.8 too, but that range was 0.5 to 1.6, and it predicted the changes between one laboratory's films no better than assuming none. In–Zn and In–Ga–Zn oxides read 0.45 to 0.75, and no oxide of Hf or Zr could be checked. Other temperatures are nearly unchecked, and the cold values can be much lower still, as Si₃N₄'s was at 100 K.", "at_300_k_w_per_m_k": 0.783, "along_x_y_and_z_at_300_k_w_per_m_k": [0.782, 0.803, 0.764], "by_temperature_w_per_m_k": {"100 K": 0.413, "150 K": 0.56, "200 K": 0.66, "250 K": 0.731, "300 K": 0.783, "400 K": 0.854, "500 K": 0.898, "600 K": 0.926}}, "dielectric_response": {"method": "Perturbation theory in r²SCAN+rVV10 by our DFT code, on a shifted 2×2×2 mesh, with the ions' part from the harmonic modes at Γ. One soft mode can dominate that part in a cell.", "known_error": "These weren't themselves checked against measurements. In 356 oxide cells both constants were a median 2% above those of a method in VASP, whose static constant erred by about 25% against measured oxides. That one was 1.6 to 1.8 times too high for five of nine films with much La or Zr, and only 0.4 to 0.6 of the four highest measured constants, those of Nb₂O₅, SrTa₂O₆, LaLuO₃ and a bismuth borate.", "electronic_dielectric_constant": 2.83, "static_dielectric_constant": 8.27, "mean_born_charges_e": {"Al": 2.77, "O": -1.86, "Si": 3.19, "Y": 3.65}}, "run_times": ["r²SCAN+rVV10 relaxation, perturbation theory with a field and Allen–Feldman sums in our DFT code (102 atoms): 425 s on 16 vCPUs (AMD EPYC)."]}